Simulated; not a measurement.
{"formula": "Sc2HfSe4", "space_group": "Cmmm", "property": "electric field gradients and quadrupole couplings", "method": {"name": "r²SCAN", "program": "dft", "known_error": "In our tests on 74 crystals, 83 quadrupole couplings of various elements lay typically 10% from the measured ones, and within 25% four times in five, though small ones can be far off."}, "notes": ["The gradients are for atoms at rest. Vzz is the tensor's principal value of largest size. A coupling is the size of eQVzz/h, for the isotope's tabulated quadrupole moment Q (Stone, IAEA, INDC(NDS)-0833, 2021). A site's number counts its element's sites in the structure's order.", "Spin–orbit coupling is left out, which can move the gradients at and beside Hf. In our tests it moved some heavy elements' by next to nothing, and Bi's in Bi₂Se₃ by over half."], "caution": "Some of these results are doubtful; see the notes after them.", "values": {"sites": {"Sc": {"Vzz_1e21_V_per_m2": -1.04, "asymmetry": 0.35, "Vzz_axis": "at 26° to its shortest bond (to Se)", "isotope": "45Sc", "quadrupole_coupling_size_MHz": 5.54, "highest_NQR_line_MHz": 1.17}, "Hf": {"Vzz_1e21_V_per_m2": -4.73, "asymmetry": 0.14, "isotope": "177Hf", "quadrupole_coupling_size_MHz": 385, "highest_NQR_line_MHz": 82.4}, "Se1": {"Vzz_1e21_V_per_m2": -0.34, "asymmetry": 0.16}, "Se2": {"Vzz_1e21_V_per_m2": -0.61, "asymmetry": 0.98}}}, "structure": {"cell": {"a": 7.746, "b": 10.721, "c": 3.791}, "sites": [["Sc", "4e", 0.25, 0.25, 0], ["Hf", "2c", 0.5, 0, 0.5], ["Se", "4g", 0.2514, 0, 0], ["Se", "4j", 0, 0.2452, 0.5]], "relaxed_in": "r²SCAN", "starting_structure": "a calculated one, made by putting other elements into a structure from the Materials Project or the Crystallography Open Database and relaxing it with the learned potential PET-OMat"}, "ground_state": {"method": "r²SCAN", "program": "dft", "energy_above_hull_meV_per_atom": 20, "magnetic_order": "none"}, "notes_on_the_results": {"notes": ["At Hf, Se1 and Se2, a coarser mesh of k-points may change the gradient by up to a quarter, or by 0.04 × 10²¹ V/m² where it is small.", "Where the asymmetry is near 1, Vzz's sign and axis say little."]}, "run_times": {"this_property": ["r²SCAN single point with electric field gradients, 2 runs (7 atoms): 13 s (1,152 k-points) and 26 s (2,496 k-points) on 16 vCPUs (AMD EPYC)."]}}